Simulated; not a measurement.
{"formula": "LaPdGa", "space_group": "P-62m", "property": "optical response and colour of a metal", "method": {"name": "r²SCAN", "program": "dft", "known_error": "In our tests on 21 metals, its reflectance near 633 nm missed the measured one by 4 percentage points in the median, but by 19 to 28 in copper, TiN and AuAl₂, and in an earlier test by 38 in VN."}, "notes": ["The spectrum is that of independent particles, without local fields or spin–orbit coupling. The free electrons' damping isn't calculated, but taken as 0.1 eV. The transitions between bands are smeared by 0.1 eV, and their lifetimes, which would smooth peaks and dips, are left out.", "A reflectance is a flat surface's at normal incidence, and the colour is that of its mirror reflection in daylight. They and ε are means over polarisations. The film is free-standing and has that mean ε, and the sunlight is AM1.5G. The sphere is far smaller than the wavelength, and a value for a range is a mean over photon energy. The dip is the lowest clear local minimum from 390 to 750 nm, and its place is only rough.", "r²SCAN misplaces the f levels of La, so the transitions from or to them are unreliable.", "The lowest plasmon is taken as the first energy at which ε₁ rises through zero with an ε₂ under 2, or under 5 if that zero is sharp. The strongest peak of energy loss can lie far higher. Over 8 eV ε₁ often grazes zero, so the plasmon can be many eV wide, and another zero could have counted. Its energy hasn't been tested against measurement."], "caution": "The crystal's structure or ground state is in some doubt; see the notes after the results.", "values": {"unscreened_plasma_energy_of_free_electrons_eV": 3.2, "least_unscreened_plasma_energy_over_polarisations_eV": 2.84, "polarisation_of_plasmon_and_onset": "along c", "lowest_plasmon_eV": 12.69, "interband_onset_eV": null, "reflectance_percent": {"450 nm": 48, "550 nm": 55, "633 nm": 54, "650 nm": 53}, "permittivity_at_633_nm": {"ε1": 0.1, "ε2": 21}, "dip_in_reflectance": {"wavelength_nm": 410, "reflectance_percent": 41}, "interband_ε2": {"0.5 eV": 68, "0.75 eV": 48, "1 eV": 31, "1.25 eV": 29, "1.5 eV": 26, "2 eV": 21, "3 eV": 9.6, "5 eV": 7.4}, "colour_CIELAB": {"L*": 79, "a*": -4, "b*": 7, "C*": 8}, "sunlight_absorbed_by_an_opaque_piece_percent": 42, "daylight_through_a_10_nm_film_percent": 24, "width_of_hyperbolic_range_eV": 0.0, "absorption_of_a_small_sphere_in_water_um2_per_um3": {"400 to 700 nm": 19, "700 to 1350 nm": 5.6}, "mean_interband_ε2_from_800_to_2500_nm": 38}, "structure": {"cell": {"a": 7.294, "c": 4.237}, "sites": [["La", "3f", 0.4188, 0, 0], ["Pd", "1a", 0, 0, 0], ["Pd", "2d", "1/3", "2/3", 0.5], ["Ga", "3g", 0.7729, 0, 0.5]], "relaxed_in": "r²SCAN", "starting_structure": "a calculated one from the Alexandria database"}, "ground_state": {"method": "r²SCAN", "program": "dft", "energy_above_hull_meV_per_atom": 16, "magnetic_order": "none"}, "notes_on_the_results": {"notes": ["The free electrons' plasma energy is 3.20 eV (2.8 across c and 3.8 along c). The plasmon is given for light polarised along c, where the crystal conducts best. That polarisation's ε₁ first rises through zero at 1.61 eV, but with an ε₂ of 17 that is too damped to count as a plasmon. The lowest zero that is sharp, or has little loss, is the plasmon at 12.69 eV.", "Up to 8 eV, the mean ε₂ of the transitions between bands has a local peak of 12 at 4.0 eV. For light polarised along c, the ε₂ of the transitions between bands is already over 1 at 0.3 eV, the lowest energy that is looked at, so no onset is given. A clear window, in which it stays under 1 just above the plasmon, is looked for only where the plasmon lies under 5 eV.", "At 633 nm, by axis, ε is 0.29 + 20i across c and −0.29 + 22i along c. Depending on the polarisation, it reflects 53% across c and 56% along c, a contrast of 2 points by the unrounded values.", "The absorption of a small sphere of it in water has no strong, clear peak between 0.5 and 5 eV, but rises to 70 μm² per μm³ by 5 eV. The sphere's plasmon needs ε₁ near −3.5 and a small ε₂.", "From 1.62 eV to 1.92 eV, ε₁ is negative for one polarisation and positive for another, and that is the widest of several such stretches. But to count as hyperbolic it has to be larger in size than ε₂ in both, and no such range is 0.05 eV wide. Within that stretch it comes nearest at 1.72 eV, where ε is −4.1 + 20i across c and 3.5 + 17i along c.", "The remaining notes are on the crystal's structure and ground state.", "The crystal lies 16 meV per atom above another structure of this formula, one built by analogy with a form of PrPdGa, in space group Pnma."]}, "run_times": {"this_property": ["r²SCAN single point with independent-particle optics (9 atoms, 360 k-points, 172 bands, k·p interpolation between the k-points): 4.0 min on 4 vCPUs (Intel Xeon)."]}}